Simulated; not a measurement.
{"formula": "CaFeF5", "space_group": "C2/c", "property": "magnetic ground state among collinear orders", "method": {"name": "r²SCAN+U (U = 2.5 eV on Fe)", "program": "dft", "known_error": "On oxides and halides with a U in our tests, it told rightly whether a magnet has a net moment or is an antiferromagnet in 158 of 184, missed measured ordered moments by 0.3 μB on average, and gave an order to 10 of 11 that really have none. Its competing phases and elements may have used any of our builds. Put on one zero, their energies agreed within 0.13 meV per atom in nine of ten, but about one magnetic run in fifty ended in another state."}, "notes": ["The moments are spins alone, and a site's is that within a sphere whose radius is about 0.4 of its atom's shortest bond.", "A label such as F2 counts that element's sites, in the structure's order.", "In our tests on five chlorides and bromides, the gap in r²SCAN with a U was up to 1.5 eV too narrow. We have tested no fluoride, whose gap may be several eV too narrow."], "caution": "Some of these results are doubtful; see the notes after them.", "values": {"magnetic_order": "antiferromagnetic", "kind_of_order_is_decided_in_this_method": true, "net_moment_μB_per_formula_unit": 0.0, "site_moments_μB": {"Fe": [4.05, -4.05], "F2": [0.08, -0.08], "F3": [0.11, -0.11]}, "list_of_orders": [{"order": "the ground state's order (spins opposed in all of the Fe–Fe pairs at 3.83 Å, half at 5.56 Å and all at 6.49 Å)", "energy_meV_per_magnetic_atom": -36}, {"order": "spins opposed in all of the Fe–Fe pairs at 3.83 Å, half at 5.56 Å and none at 6.49 Å", "energy_meV_per_magnetic_atom": -36}, {"order": "spins opposed in half of the Fe–Fe pairs at 3.83 Å, half at 5.56 Å and all at 6.49 Å", "energy_meV_per_magnetic_atom": -18.9}, {"order": "spins opposed in half of the Fe–Fe pairs at 3.83 Å, 3/4 at 5.56 Å and none at 6.49 Å", "energy_meV_per_magnetic_atom": -18.3}, {"order": "parallel spins", "energy_meV_per_magnetic_atom": 0}]}, "structure": {"cell": {"a": 9.028, "b": 6.488, "c": 7.647, "beta": 115.16}, "sites": [["Ca", "4e", 0, 0.4553, 0.25], ["Fe", "4a", 0, 0, 0], ["F", "4e", 0, 0.0783, 0.25], ["F", "8f", 0.0125, 0.2965, 0.9706], ["F", "8f", 0.2303, 0.022, 0.6191]], "relaxed_in": "r²SCAN+U (U = 2.5 eV on Fe)", "starting_structure": "a calculated one from the Open Quantum Materials Database"}, "ground_state": {"method": "r²SCAN+U", "program": "dft", "energy_above_hull_meV_per_atom": 17}, "notes_on_the_results": {"notes": ["By their coarse meshes of k-points, the list's energies can be several meV off.", "The crystal's relaxation moved far from the starting structure.", "Spins are opposed in all of the Fe–Fe pairs at 3.82 Å. The spins form alternating (1 1 −2) layers, 3.3 Å apart. The pairs that F bridges at over 140° are Fe–F–Fe at 3.82 Å (150°), all opposed.", "This is the lowest state found from ten collinear starts. The list's distances and energies, per Fe, are from rougher runs with fewer k-points, on the structure relaxed from parallel spins. With the two compared states relaxed and with the full k-points, this state lies 37 meV per Fe below parallel spins. The list leaves out further states, from −18.3 up."]}}